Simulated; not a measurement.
{"material": "amorphous Nb₀.₈Tb₀.₂O₂.₃ on GaN", "family": "amorphous insulators on GaN and silicon carbide", "design": {"channel": "GaN", "host": "Nb", "guest": "Tb", "share": 0.2, "nitrogen": 0}, "what": "one periodic stack of amorphous Nb₀.₈Tb₀.₂O₂.₃ and GaN(0001), with two interfaces", "formula": "Ga120Nb24Tb6H18N120O78", "method": "Quenched from the melt with the learned potential PET-MAD, and partly relaxed in r²SCAN (our DFT code) with the channel's inner planes held. The barriers use this stack's line-up, HSE06 edges for the channel, and dielectric-dependent PBE0 edges for the vibrating glass. The channel is two mirrored halves, whose backs are capped with hydrogen and face each other across a gap.", "check_against_measurements": {"summary": "Barriers for holes were compared with 18 photoemission values from three groups, mostly of simple oxides on GaN. A change of insulator within one group's values was 0.63 eV off, against 1.03 eV for predicting no change, but among the metal oxides alone it was hardly better than predicting no change. Barriers for electrons failed the same check (1.6 eV off, no better than no change), and oxynitrides, the interface's own dipole and the other properties are unchecked.", "properties": {"barrier for holes": {"bar": "missed, with an error in a change of 0.63 eV, where 0.5 was allowed and predicting no change gives 1.03", "least_change_taken_as_resolved": "0.65 eV"}}, "failed": {"barrier for electrons": "an error in a change of 1.63 eV, against a bar of 0.50 and 1.60 for predicting no change"}}, "known_limit": "Against 12 measured cases on GaN and SiC, ten of this method's conduction edges were within about 0.8 eV, as often high as low. MgO's was about 3 eV too low, and that of an oxide of Al and Ti 1.5 eV too high. So a change in the barrier for electrons between insulators was no better than predicting none. Where our DFT code holds a lanthanide's 4f shell in the core, it uses pslibrary's PAW files with an added f projector. That projector was set by agreement with VASP, so a repeat in VASP isn't wholly independent.", "caveats": ["The learned potential treated Tb as Y. DFT has Tb with its 4f shell in the core, so the edges leave out any 4f levels.", "By our own rule, a cell is partly crystallised if its cations' strongest Bragg peak is over half a perfect crystal's. Glassy ones have 0.15 to 0.4 of it, and some lie between.", "The hybrid's gaps of these glasses can miss those of real films by about 2 eV either way. Silica's is 9.9 eV against a measured 8.9 (Afanas'ev and Stesmans, 2000), and MgO's barriers on GaN are 2.3 eV for holes and 0.1 for electrons, against a measured 1.2 and 2.8 (Supardan and colleagues, 2019)."], "quench_ps": 13.8, "partly_crystallised": false, "strongest_bragg_peak_of_the_cations": 0.273, "barriers_ev": {"electrons": 0.75, "holes": 1.267}, "r2scan_gap_at_one_k_point_ev": 2.129, "largest_force_left_ev_angstrom": 0.121, "structure_from_learned_potential": {"lattice_angstrom": [[9.567, 5.524, 0.0], [-9.567, 5.524, 0.0], [0.0, 0.0, 47.012]], "sites_fractional": [["Ga", 0.9963, 0.4992, 0.5933], ["Ga", 0.1624, 0.8298, 0.593], ["Ga", 0.9978, 0.9975, 0.5974], ["Ga", 0.164, 0.3354, 0.5964], ["Ga", 0.3281, 0.6652, 0.5986], ["Ga", 0.335, 0.1642, 0.5964], ["Ga", 0.4964, 0.4928, 0.5989], ["Ga", 0.6678, 0.8353, 0.5974], ["Ga", 0.492, 0.9945, 0.5972], ["Ga", 0.6651, 0.3326, 0.5949], ["Ga", 0.8327, 0.6649, 0.5967], ["Ga", 0.8315, 0.1667, 0.5953], ["N", 0.1666, 0.6649, 0.5816], ["N", 0.3298, 0.9974, 0.5819], ["N", 0.1656, 0.1663, 0.5851], ["N", 0.3344, 0.5017, 0.5844], ["N", 0.4975, 0.8292, 0.5844], ["N", 0.4986, 0.3319, 0.5823], ["N", 0.6631, 0.6641, 0.5853], ["N", 0.8348, 0.0008, 0.583], ["N", 0.6606, 0.1609, 0.5834], ["N", 0.8298, 0.5003, 0.5818], ["N", 0.9959, 0.8334, 0.5821], ["N", 0.9969, 0.3309, 0.5817], ["Ga", 0.1677, 0.6664, 0.5407], ["Ga", 0.3337, 0.0004, 0.541], ["Ga", 0.1665, 0.1664, 0.5423], ["Ga", 0.3343, 0.501, 0.5424], ["Ga", 0.4994, 0.8324, 0.5423], ["Ga", 0.4998, 0.3337, 0.5414], ["Ga", 0.6657, 0.6659, 0.5426], ["Ga", 0.8338, 0.9999, 0.5416], ["Ga", 0.6655, 0.1655, 0.5416], ["Ga", 0.8327, 0.5004, 0.5408], ["Ga", 0.9989, 0.8335, 0.541], ["Ga", 0.9997, 0.3326, 0.5408], ["N", 0.0, 0.5, 0.528], ["N", 0.1667, 0.8333, 0.528], ["N", 0.0, 0.0, 0.528], ["N", 0.1667, 0.3333, 0.528], ["N", 0.3333, 0.6667, 0.528], ["N", 0.3333, 0.1667, 0.528], ["N", 0.5, 0.5, 0.528], ["N", 0.6667, 0.8333, 0.528], ["N", 0.5, 0.0, 0.528], ["N", 0.6667, 0.3333, 0.528], ["N", 0.8333, 0.6667, 0.528], ["N", 0.8333, 0.1667, 0.528], ["Ga", 0.0, 0.5, 0.4863], ["Ga", 0.1667, 0.8333, 0.4863], ["Ga", 0.0, 0.0, 0.4863], ["Ga", 0.1667, 0.3333, 0.4863], ["Ga", 0.3333, 0.6667, 0.4863], ["Ga", 0.3333, 0.1667, 0.4863], ["Ga", 0.5, 0.5, 0.4863], ["Ga", 0.6667, 0.8333, 0.4863], ["Ga", 0.5, 0.0, 0.4863], ["Ga", 0.6667, 0.3333, 0.4863], ["Ga", 0.8333, 0.6667, 0.4863], ["Ga", 0.8333, 0.1667, 0.4863], ["N", 0.1667, 0.6667, 0.4727], ["N", 0.3333, 1.0, 0.4727], ["N", 0.1667, 0.1667, 0.4727], ["N", 0.3333, 0.5, 0.4727], ["N", 0.5, 0.8333, 0.4727], ["N", 0.5, 0.3333, 0.4727], ["N", 0.6667, 0.6667, 0.4727], ["N", 0.8333, 1.0, 0.4727], ["N", 0.6667, 0.1667, 0.4727], ["N", 0.8333, 0.5, 0.4727], ["N", 0.0, 0.8333, 0.4727], ["N", 1.0, 0.3333, 0.4727], ["Ga", 0.1667, 0.6667, 0.4311], ["Ga", 0.3333, 1.0, 0.4311], ["Ga", 0.1667, 0.1667, 0.4311], ["Ga", 0.3333, 0.5, 0.4311], ["Ga", 0.5, 0.8333, 0.4311], ["Ga", 0.5, 0.3333, 0.4311], ["Ga", 0.6667, 0.6667, 0.4311], ["Ga", 0.8333, 1.0, 0.4311], ["Ga", 0.6667, 0.1667, 0.4311], ["Ga", 0.8333, 0.5, 0.4311], ["Ga", 0.0, 0.8333, 0.4311], ["Ga", 1.0, 0.3333, 0.4311], ["N", 0.0, 0.5, 0.4175], ["N", 0.1667, 0.8333, 0.4175], ["N", 0.0, 0.0, 0.4175], ["N", 0.1667, 0.3333, 0.4175], ["N", 0.3333, 0.6667, 0.4175], ["N", 0.3333, 0.1667, 0.4175], ["N", 0.5, 0.5, 0.4175], ["N", 0.6667, 0.8333, 0.4175], ["N", 0.5, 0.0, 0.4175], ["N", 0.6667, 0.3333, 0.4175], ["N", 0.8333, 0.6667, 0.4175], ["N", 0.8333, 0.1667, 0.4175], ["Ga", 0.0, 0.5, 0.3758], ["Ga", 0.1667, 0.8333, 0.3758], ["Ga", 0.0, 0.0, 0.3758], ["Ga", 0.1667, 0.3333, 0.3758], ["Ga", 0.3333, 0.6667, 0.3758], ["Ga", 0.3333, 0.1667, 0.3758], ["Ga", 0.5, 0.5, 0.3758], ["Ga", 0.6667, 0.8333, 0.3758], ["Ga", 0.5, 0.0, 0.3758], ["Ga", 0.6667, 0.3333, 0.3758], ["Ga", 0.8333, 0.6667, 0.3758], ["Ga", 0.8333, 0.1667, 0.3758], ["N", 0.1667, 0.6667, 0.3622], ["N", 0.3333, 1.0, 0.3622], ["N", 0.1667, 0.1667, 0.3622], ["N", 0.3333, 0.5, 0.3622], ["N", 0.5, 0.8333, 0.3622], ["N", 0.5, 0.3333, 0.3622], ["N", 0.6667, 0.6667, 0.3622], ["N", 0.8333, 1.0, 0.3622], ["N", 0.6667, 0.1667, 0.3622], ["N", 0.8333, 0.5, 0.3622], ["N", 0.0, 0.8333, 0.3622], ["N", 1.0, 0.3333, 0.3622], ["H", 0.3333, 1.0, 0.3405], ["H", 0.1667, 0.1667, 0.3405], ["H", 0.3333, 0.5, 0.3405], ["H", 0.5, 0.8333, 0.3405], ["H", 0.6667, 0.6667, 0.3405], ["H", 0.6667, 0.1667, 0.3405], ["H", 0.8333, 0.5, 0.3405], ["H", 0.0, 0.8333, 0.3405], ["H", 1.0, 0.3333, 0.3405], ["Ga", 0.0036, 0.4981, 1.0], ["Ga", 0.1688, 0.8348, 0.0008], ["Ga", 0.0031, 0.0069, 0.0016], ["Ga", 0.174, 0.3321, 0.0018], ["Ga", 0.3322, 0.662, 0.9969], ["Ga", 0.3357, 0.1672, 0.999], ["Ga", 0.5064, 0.5022, 0.998], ["Ga", 0.67, 0.835, 0.9993], ["Ga", 0.5039, 0.0041, 0.9984], ["Ga", 0.6702, 0.3346, 0.0002], ["Ga", 0.8393, 0.6711, 0.0014], ["Ga", 0.8317, 0.1661, 0.0018], ["N", 0.1681, 0.665, 0.0133], ["N", 0.3366, 0.0001, 0.0131], ["N", 0.1713, 0.1676, 0.0151], ["N", 0.3404, 0.5032, 0.0132], ["N", 0.4998, 0.8327, 0.0113], ["N", 0.5047, 0.3362, 0.0132], ["N", 0.6707, 0.6692, 0.0131], ["N", 0.8317, 0.9996, 0.015], ["N", 0.6655, 0.1671, 0.0146], ["N", 0.8387, 0.5017, 0.0133], ["N", 0.0043, 0.8393, 0.014], ["N", 0.0034, 0.3329, 0.0131], ["Ga", 0.1674, 0.6663, 0.0548], ["Ga", 0.3344, 0.0006, 0.0547], ["Ga", 0.1677, 0.1668, 0.0558], ["Ga", 0.3354, 0.5016, 0.0547], ["Ga", 0.4997, 0.8332, 0.0539], ["Ga", 0.5004, 0.334, 0.0546], ["Ga", 0.6665, 0.6668, 0.0548], ["Ga", 0.8326, 0.9993, 0.0557], ["Ga", 0.6657, 0.1663, 0.0555], ["Ga", 0.834, 0.4997, 0.0551], ["Ga", 0.0009, 0.8345, 0.0555], ["Ga", 0.0005, 0.3334, 0.0552], ["N", 0.0, 0.5, 0.0689], ["N", 0.1667, 0.8333, 0.0689], ["N", 0.0, 0.0, 0.0689], ["N", 0.1667, 0.3333, 0.0689], ["N", 0.3333, 0.6667, 0.0689], ["N", 0.3333, 0.1667, 0.0689], ["N", 0.5, 0.5, 0.0689], ["N", 0.6667, 0.8333, 0.0689], ["N", 0.5, 0.0, 0.0689], ["N", 0.6667, 0.3333, 0.0689], ["N", 0.8333, 0.6667, 0.0689], ["N", 0.8333, 0.1667, 0.0689], ["Ga", 0.0, 0.5, 0.1105], ["Ga", 0.1667, 0.8333, 0.1105], ["Ga", 0.0, 0.0, 0.1105], ["Ga", 0.1667, 0.3333, 0.1105], ["Ga", 0.3333, 0.6667, 0.1105], ["Ga", 0.3333, 0.1667, 0.1105], ["Ga", 0.5, 0.5, 0.1105], ["Ga", 0.6667, 0.8333, 0.1105], ["Ga", 0.5, 0.0, 0.1105], ["Ga", 0.6667, 0.3333, 0.1105], ["Ga", 0.8333, 0.6667, 0.1105], ["Ga", 0.8333, 0.1667, 0.1105], ["N", 0.1667, 0.6667, 0.1241], ["N", 0.3333, 1.0, 0.1241], ["N", 0.1667, 0.1667, 0.1241], ["N", 0.3333, 0.5, 0.1241], ["N", 0.5, 0.8333, 0.1241], ["N", 0.5, 0.3333, 0.1241], ["N", 0.6667, 0.6667, 0.1241], ["N", 0.8333, 1.0, 0.1241], ["N", 0.6667, 0.1667, 0.1241], ["N", 0.8333, 0.5, 0.1241], ["N", 0.0, 0.8333, 0.1241], ["N", 1.0, 0.3333, 0.1241], ["Ga", 0.1667, 0.6667, 0.1657], ["Ga", 0.3333, 1.0, 0.1657], ["Ga", 0.1667, 0.1667, 0.1657], ["Ga", 0.3333, 0.5, 0.1657], ["Ga", 0.5, 0.8333, 0.1657], ["Ga", 0.5, 0.3333, 0.1657], ["Ga", 0.6667, 0.6667, 0.1657], ["Ga", 0.8333, 1.0, 0.1657], ["Ga", 0.6667, 0.1667, 0.1657], ["Ga", 0.8333, 0.5, 0.1657], ["Ga", 0.0, 0.8333, 0.1657], ["Ga", 1.0, 0.3333, 0.1657], ["N", 0.0, 0.5, 0.1793], ["N", 0.1667, 0.8333, 0.1793], ["N", 0.0, 0.0, 0.1793], ["N", 0.1667, 0.3333, 0.1793], ["N", 0.3333, 0.6667, 0.1793], ["N", 0.3333, 0.1667, 0.1793], ["N", 0.5, 0.5, 0.1793], ["N", 0.6667, 0.8333, 0.1793], ["N", 0.5, 0.0, 0.1793], ["N", 0.6667, 0.3333, 0.1793], ["N", 0.8333, 0.6667, 0.1793], ["N", 0.8333, 0.1667, 0.1793], ["Ga", 0.0, 0.5, 0.221], ["Ga", 0.1667, 0.8333, 0.221], ["Ga", 0.0, 0.0, 0.221], ["Ga", 0.1667, 0.3333, 0.221], ["Ga", 0.3333, 0.6667, 0.221], ["Ga", 0.3333, 0.1667, 0.221], ["Ga", 0.5, 0.5, 0.221], ["Ga", 0.6667, 0.8333, 0.221], ["Ga", 0.5, 0.0, 0.221], ["Ga", 0.6667, 0.3333, 0.221], ["Ga", 0.8333, 0.6667, 0.221], ["Ga", 0.8333, 0.1667, 0.221], ["N", 0.1667, 0.6667, 0.2346], ["N", 0.3333, 1.0, 0.2346], ["N", 0.1667, 0.1667, 0.2346], ["N", 0.3333, 0.5, 0.2346], ["N", 0.5, 0.8333, 0.2346], ["N", 0.5, 0.3333, 0.2346], ["N", 0.6667, 0.6667, 0.2346], ["N", 0.8333, 1.0, 0.2346], ["N", 0.6667, 0.1667, 0.2346], ["N", 0.8333, 0.5, 0.2346], ["N", 0.0, 0.8333, 0.2346], ["N", 1.0, 0.3333, 0.2346], ["H", 0.3333, 1.0, 0.2563], ["H", 0.1667, 0.1667, 0.2563], ["H", 0.3333, 0.5, 0.2563], ["H", 0.5, 0.8333, 0.2563], ["H", 0.6667, 0.6667, 0.2563], ["H", 0.6667, 0.1667, 0.2563], ["H", 0.8333, 0.5, 0.2563], ["H", 0.0, 0.8333, 0.2563], ["H", 1.0, 0.3333, 0.2563], ["O", 0.5233, 0.2591, 0.8585], ["O", 0.6947, 0.3246, 0.9614], ["Nb", 0.1197, 0.4889, 0.6567], ["O", 0.5184, 0.2076, 0.9157], ["Tb", 0.5638, 0.0607, 0.7171], ["O", 0.6777, 0.962, 0.7368], ["O", 0.534, 0.5148, 0.959], ["O", 0.7193, 0.0818, 0.6818], ["O", 0.1588, 0.6542, 0.6842], ["O", 0.7705, 0.164, 0.8396], ["O", 0.693, 0.7515, 0.881], ["Nb", 0.8945, 0.3231, 0.7576], ["O", 0.7756, 0.9261, 0.7941], ["O", 0.9878, 0.052, 0.9647], ["Tb", 0.0302, 0.6575, 0.871], ["O", 0.9124, 0.3838, 0.6787], ["O", 0.8664, 0.6881, 0.6356], ["O", 0.5792, 0.2191, 0.6822], ["O", 0.9855, 0.9745, 0.6391], ["Nb", 0.2195, 0.0196, 0.7576], ["O", 0.2952, 0.2503, 0.6831], ["O", 0.7824, 0.8643, 0.6892], ["Nb", 0.6473, 0.3664, 0.8825], ["O", 0.3694, 0.1637, 0.6344], ["O", 0.0154, 0.2816, 0.7353], ["O", 0.9992, 0.1324, 0.684], ["Nb", 0.009, 0.8271, 0.6565], ["O", 0.557, 0.3696, 0.753], ["O", 0.583, 0.4728, 0.9027], ["Nb", 0.124, 0.4084, 0.9331], ["O", 0.6862, 0.3365, 0.6337], ["Nb", 0.2207, 0.4977, 0.869], ["Tb", 0.3561, 0.8282, 0.9338], ["Nb", 0.7508, 0.2611, 0.6617], ["O", 0.6516, 0.345, 0.8039], ["O", 0.998, 0.2281, 0.9224], ["Nb", 0.5321, 0.2167, 0.7786], ["O", 0.8622, 0.8253, 0.8349], ["Tb", 0.7094, 0.6651, 0.9298], ["O", 0.0605, 0.4648, 0.8962], ["Nb", 0.8395, 0.0185, 0.9411], ["O", 0.3115, 0.6515, 0.9579], ["Nb", 0.8463, 0.5271, 0.8123], ["O", 0.1587, 0.8126, 0.9617], ["O", 0.975, 0.5278, 0.7328], ["Nb", 0.0605, 0.6903, 0.7139], ["O", 0.589, 0.8807, 0.8357], ["O", 0.9937, 0.4972, 0.6318], ["O", 0.317, 0.3875, 0.7321], ["O", 0.8314, 0.1714, 0.6352], ["Nb", 0.3131, 0.8406, 0.6622], ["Nb", 0.5387, 0.7565, 0.8662], ["O", 0.4452, 0.9553, 0.6352], ["O", 0.854, 0.1865, 0.7842], ["Nb", 0.7055, 0.0456, 0.8101], ["O", 0.2746, 0.4396, 0.9086], ["O", 0.1588, 0.1069, 0.7345], ["O", 0.1972, 0.354, 0.9627], ["O", 0.1925, 0.9018, 0.6796], ["O", 0.9559, 0.0724, 0.8683], ["O", 0.8662, 0.6783, 0.9622], ["Nb", 0.5047, 0.4659, 0.7288], ["O", 0.7039, 0.885, 0.6354], ["O", 0.0557, 0.8676, 0.8754], ["O", 0.4552, 0.7916, 0.8959], ["O", 0.4269, 0.8747, 0.6921], ["O", 0.5802, 0.6598, 0.7366], ["Nb", 0.8223, 0.0117, 0.6625], ["O", 0.5107, 0.0167, 0.9578], ["O", 0.1518, 0.7277, 0.9125], ["O", 0.4826, 0.4463, 0.6372], ["O", 0.0075, 0.6736, 0.8243], ["Nb", 0.0098, 0.6583, 0.9403], ["O", 0.0767, 0.9441, 0.7881], ["O", 0.0147, 0.4973, 0.9568], ["O", 0.8744, 0.897, 0.9162], ["Nb", 0.9081, 0.8947, 0.8744], ["O", 0.1515, 0.8327, 0.7412], ["Nb", 0.6554, 0.1846, 0.9349], ["O", 0.5636, 0.4552, 0.6935], ["O", 0.0968, 0.3478, 0.8498], ["O", 0.7987, 0.1493, 0.9633], ["O", 0.1755, 0.4193, 0.6896], ["O", 0.7252, 0.0628, 0.9139], ["Tb", 0.8998, 0.2333, 0.8789], ["O", 0.3467, 0.1519, 0.7881], ["O", 0.8812, 0.6223, 0.9102], ["O", 0.7706, 0.3083, 0.902], ["Nb", 0.8842, 0.8394, 0.7956], ["O", 0.7112, 0.2478, 0.7457], ["O", 0.9302, 0.4551, 0.7877], ["Tb", 0.3991, 0.3355, 0.9324], ["O", 0.9335, 0.72, 0.6922], ["O", 0.213, 0.6463, 0.8554], ["Nb", 0.4523, 0.3016, 0.6625], ["O", 0.8722, 0.8495, 0.7503], ["O", 0.5679, 0.0653, 0.7908], ["Nb", 0.7325, 0.8384, 0.7285], ["O", 0.3319, 0.1777, 0.9615], ["O", 0.1553, 0.3727, 0.6343], ["O", 0.4076, 0.0724, 0.7438], ["O", 0.697, 0.8471, 0.9591], ["O", 0.417, 0.5712, 0.8559], ["O", 0.8047, 0.4826, 0.8539], ["Nb", 0.1391, 0.2599, 0.7089], ["O", 0.1427, 0.8159, 0.632], ["O", 0.7916, 0.6391, 0.7906], ["O", 0.2868, 0.6626, 0.6389]]}, "structure_after_r2scan": {"lattice_angstrom": [[9.567, 5.524, 0.0], [-9.567, 5.524, 0.0], [0.0, 0.0, 47.012]], "sites_fractional": [["Ga", 0.9953, 0.498, 0.5938], ["Ga", 0.1614, 0.8296, 0.5933], ["Ga", 0.9962, 0.9966, 0.5978], ["Ga", 0.1627, 0.3344, 0.5969], ["Ga", 0.3265, 0.6638, 0.5989], ["Ga", 0.334, 0.1634, 0.597], ["Ga", 0.4953, 0.4914, 0.5996], ["Ga", 0.666, 0.8335, 0.5976], ["Ga", 0.4905, 0.993, 0.5975], ["Ga", 0.664, 0.3314, 0.5948], ["Ga", 0.8321, 0.6637, 0.5967], ["Ga", 0.8297, 0.1653, 0.5957], ["N", 0.1654, 0.6642, 0.5819], ["N", 0.3293, 0.9971, 0.5821], ["N", 0.1644, 0.1654, 0.5852], ["N", 0.3335, 0.5007, 0.5847], ["N", 0.4959, 0.8279, 0.5845], ["N", 0.4974, 0.331, 0.5826], ["N", 0.6622, 0.6628, 0.5855], ["N", 0.8333, 0.9996, 0.5832], ["N", 0.6593, 0.1594, 0.5834], ["N", 0.8294, 0.4994, 0.5818], ["N", 0.995, 0.8331, 0.5822], ["N", 0.9954, 0.3299, 0.582], ["Ga", 0.1675, 0.6664, 0.541], ["Ga", 0.3337, 0.0005, 0.5412], ["Ga", 0.1663, 0.1663, 0.5425], ["Ga", 0.3342, 0.5009, 0.5426], ["Ga", 0.4991, 0.8323, 0.5424], ["Ga", 0.4995, 0.3335, 0.5416], ["Ga", 0.6655, 0.6656, 0.5427], ["Ga", 0.8337, 1.0, 0.5417], ["Ga", 0.6653, 0.1652, 0.5417], ["Ga", 0.8328, 0.5004, 0.5409], ["Ga", 0.9989, 0.8336, 0.5411], ["Ga", 0.9996, 0.3326, 0.541], ["N", 0.0, 0.5, 0.528], ["N", 0.1667, 0.8333, 0.528], ["N", 0.0, 0.0, 0.528], ["N", 0.1667, 0.3333, 0.528], ["N", 0.3333, 0.6667, 0.528], ["N", 0.3333, 0.1667, 0.528], ["N", 0.5, 0.5, 0.528], ["N", 0.6667, 0.8333, 0.528], ["N", 0.5, 0.0, 0.528], ["N", 0.6667, 0.3333, 0.528], ["N", 0.8333, 0.6667, 0.528], ["N", 0.8333, 0.1667, 0.528], ["Ga", 0.0, 0.5, 0.4863], ["Ga", 0.1667, 0.8333, 0.4863], ["Ga", 0.0, 0.0, 0.4863], ["Ga", 0.1667, 0.3333, 0.4863], ["Ga", 0.3333, 0.6667, 0.4863], ["Ga", 0.3333, 0.1667, 0.4863], ["Ga", 0.5, 0.5, 0.4863], ["Ga", 0.6667, 0.8333, 0.4863], ["Ga", 0.5, 0.0, 0.4863], ["Ga", 0.6667, 0.3333, 0.4863], ["Ga", 0.8333, 0.6667, 0.4863], ["Ga", 0.8333, 0.1667, 0.4863], ["N", 0.1667, 0.6667, 0.4727], ["N", 0.3333, 1.0, 0.4727], ["N", 0.1667, 0.1667, 0.4727], ["N", 0.3333, 0.5, 0.4727], ["N", 0.5, 0.8333, 0.4727], ["N", 0.5, 0.3333, 0.4727], ["N", 0.6667, 0.6667, 0.4727], ["N", 0.8333, 1.0, 0.4727], ["N", 0.6667, 0.1667, 0.4727], ["N", 0.8333, 0.5, 0.4727], ["N", 0.0, 0.8333, 0.4727], ["N", 1.0, 0.3333, 0.4727], ["Ga", 0.1667, 0.6667, 0.4311], ["Ga", 0.3333, 1.0, 0.4311], ["Ga", 0.1667, 0.1667, 0.4311], ["Ga", 0.3333, 0.5, 0.4311], ["Ga", 0.5, 0.8333, 0.4311], ["Ga", 0.5, 0.3333, 0.4311], ["Ga", 0.6667, 0.6667, 0.4311], ["Ga", 0.8333, 1.0, 0.4311], ["Ga", 0.6667, 0.1667, 0.4311], ["Ga", 0.8333, 0.5, 0.4311], ["Ga", 0.0, 0.8333, 0.4311], ["Ga", 1.0, 0.3333, 0.4311], ["N", 0.0, 0.5, 0.4175], ["N", 0.1667, 0.8333, 0.4175], ["N", 0.0, 0.0, 0.4175], ["N", 0.1667, 0.3333, 0.4175], ["N", 0.3333, 0.6667, 0.4175], ["N", 0.3333, 0.1667, 0.4175], ["N", 0.5, 0.5, 0.4175], ["N", 0.6667, 0.8333, 0.4175], ["N", 0.5, 0.0, 0.4175], ["N", 0.6667, 0.3333, 0.4175], ["N", 0.8333, 0.6667, 0.4175], ["N", 0.8333, 0.1667, 0.4175], ["Ga", 0.0, 0.5, 0.3758], ["Ga", 0.1667, 0.8333, 0.3758], ["Ga", 0.0, 0.0, 0.3758], ["Ga", 0.1667, 0.3333, 0.3758], ["Ga", 0.3333, 0.6667, 0.3758], ["Ga", 0.3333, 0.1667, 0.3758], ["Ga", 0.5, 0.5, 0.3758], ["Ga", 0.6667, 0.8333, 0.3758], ["Ga", 0.5, 0.0, 0.3758], ["Ga", 0.6667, 0.3333, 0.3758], ["Ga", 0.8333, 0.6667, 0.3758], ["Ga", 0.8333, 0.1667, 0.3758], ["N", 0.1667, 0.6667, 0.3622], ["N", 0.3333, 1.0, 0.3622], ["N", 0.1667, 0.1667, 0.3622], ["N", 0.3333, 0.5, 0.3622], ["N", 0.5, 0.8333, 0.3622], ["N", 0.5, 0.3333, 0.3622], ["N", 0.6667, 0.6667, 0.3622], ["N", 0.8333, 1.0, 0.3622], ["N", 0.6667, 0.1667, 0.3622], ["N", 0.8333, 0.5, 0.3622], ["N", 0.0, 0.8333, 0.3622], ["N", 1.0, 0.3333, 0.3622], ["H", 0.3333, 1.0, 0.3405], ["H", 0.1667, 0.1667, 0.3405], ["H", 0.3333, 0.5, 0.3405], ["H", 0.5, 0.8333, 0.3405], ["H", 0.6667, 0.6667, 0.3405], ["H", 0.6667, 0.1667, 0.3405], ["H", 0.8333, 0.5, 0.3405], ["H", 0.0, 0.8333, 0.3405], ["H", 1.0, 0.3333, 0.3405], ["Ga", 0.0043, 0.4994, 0.9999], ["Ga", 0.1685, 0.8352, 0.001], ["Ga", 0.0035, 0.0083, 0.0018], ["Ga", 0.1743, 0.3336, 0.0016], ["Ga", 0.3333, 0.6641, 0.9973], ["Ga", 0.3359, 0.168, 0.9993], ["Ga", 0.5064, 0.5027, 0.9982], ["Ga", 0.6706, 0.836, 0.9995], ["Ga", 0.5041, 0.0051, 0.9988], ["Ga", 0.6707, 0.3354, 0.0005], ["Ga", 0.8397, 0.6717, 0.0014], ["Ga", 0.8317, 0.1666, 0.0019], ["N", 0.1684, 0.6658, 0.0134], ["N", 0.3366, 0.0004, 0.0132], ["N", 0.1716, 0.1693, 0.0151], ["N", 0.3406, 0.5041, 0.0132], ["N", 0.501, 0.8343, 0.0115], ["N", 0.5053, 0.337, 0.0134], ["N", 0.6712, 0.6699, 0.0131], ["N", 0.8322, 0.0007, 0.0151], ["N", 0.666, 0.1679, 0.0147], ["N", 0.8396, 0.5026, 0.0134], ["N", 0.0044, 0.8403, 0.014], ["N", 0.0037, 0.334, 0.013], ["Ga", 0.1674, 0.6664, 0.0549], ["Ga", 0.3343, 0.0006, 0.0548], ["Ga", 0.1677, 0.1671, 0.0558], ["Ga", 0.3353, 0.5016, 0.0547], ["Ga", 0.4998, 0.8335, 0.054], ["Ga", 0.5005, 0.334, 0.0547], ["Ga", 0.6665, 0.6669, 0.0548], ["Ga", 0.8326, 0.9995, 0.0558], ["Ga", 0.6656, 0.1663, 0.0556], ["Ga", 0.8341, 0.4999, 0.0551], ["Ga", 0.0009, 0.8346, 0.0554], ["Ga", 0.0006, 0.3336, 0.0551], ["N", 0.0, 0.5, 0.0689], ["N", 0.1667, 0.8333, 0.0689], ["N", 0.0, 0.0, 0.0689], ["N", 0.1667, 0.3333, 0.0689], ["N", 0.3333, 0.6667, 0.0689], ["N", 0.3333, 0.1667, 0.0689], ["N", 0.5, 0.5, 0.0689], ["N", 0.6667, 0.8333, 0.0689], ["N", 0.5, 0.0, 0.0689], ["N", 0.6667, 0.3333, 0.0689], ["N", 0.8333, 0.6667, 0.0689], ["N", 0.8333, 0.1667, 0.0689], ["Ga", 0.0, 0.5, 0.1105], ["Ga", 0.1667, 0.8333, 0.1105], ["Ga", 0.0, 0.0, 0.1105], ["Ga", 0.1667, 0.3333, 0.1105], ["Ga", 0.3333, 0.6667, 0.1105], ["Ga", 0.3333, 0.1667, 0.1105], ["Ga", 0.5, 0.5, 0.1105], ["Ga", 0.6667, 0.8333, 0.1105], ["Ga", 0.5, 0.0, 0.1105], ["Ga", 0.6667, 0.3333, 0.1105], ["Ga", 0.8333, 0.6667, 0.1105], ["Ga", 0.8333, 0.1667, 0.1105], ["N", 0.1667, 0.6667, 0.1241], ["N", 0.3333, 1.0, 0.1241], ["N", 0.1667, 0.1667, 0.1241], ["N", 0.3333, 0.5, 0.1241], ["N", 0.5, 0.8333, 0.1241], ["N", 0.5, 0.3333, 0.1241], ["N", 0.6667, 0.6667, 0.1241], ["N", 0.8333, 1.0, 0.1241], ["N", 0.6667, 0.1667, 0.1241], ["N", 0.8333, 0.5, 0.1241], ["N", 0.0, 0.8333, 0.1241], ["N", 1.0, 0.3333, 0.1241], ["Ga", 0.1667, 0.6667, 0.1657], ["Ga", 0.3333, 1.0, 0.1657], ["Ga", 0.1667, 0.1667, 0.1657], ["Ga", 0.3333, 0.5, 0.1657], ["Ga", 0.5, 0.8333, 0.1657], ["Ga", 0.5, 0.3333, 0.1657], ["Ga", 0.6667, 0.6667, 0.1657], ["Ga", 0.8333, 1.0, 0.1657], ["Ga", 0.6667, 0.1667, 0.1657], ["Ga", 0.8333, 0.5, 0.1657], ["Ga", 0.0, 0.8333, 0.1657], ["Ga", 1.0, 0.3333, 0.1657], ["N", 0.0, 0.5, 0.1793], ["N", 0.1667, 0.8333, 0.1793], ["N", 0.0, 0.0, 0.1793], ["N", 0.1667, 0.3333, 0.1793], ["N", 0.3333, 0.6667, 0.1793], ["N", 0.3333, 0.1667, 0.1793], ["N", 0.5, 0.5, 0.1793], ["N", 0.6667, 0.8333, 0.1793], ["N", 0.5, 0.0, 0.1793], ["N", 0.6667, 0.3333, 0.1793], ["N", 0.8333, 0.6667, 0.1793], ["N", 0.8333, 0.1667, 0.1793], ["Ga", 0.0, 0.5, 0.221], ["Ga", 0.1667, 0.8333, 0.221], ["Ga", 0.0, 0.0, 0.221], ["Ga", 0.1667, 0.3333, 0.221], ["Ga", 0.3333, 0.6667, 0.221], ["Ga", 0.3333, 0.1667, 0.221], ["Ga", 0.5, 0.5, 0.221], ["Ga", 0.6667, 0.8333, 0.221], ["Ga", 0.5, 0.0, 0.221], ["Ga", 0.6667, 0.3333, 0.221], ["Ga", 0.8333, 0.6667, 0.221], ["Ga", 0.8333, 0.1667, 0.221], ["N", 0.1667, 0.6667, 0.2346], ["N", 0.3333, 1.0, 0.2346], ["N", 0.1667, 0.1667, 0.2346], ["N", 0.3333, 0.5, 0.2346], ["N", 0.5, 0.8333, 0.2346], ["N", 0.5, 0.3333, 0.2346], ["N", 0.6667, 0.6667, 0.2346], ["N", 0.8333, 1.0, 0.2346], ["N", 0.6667, 0.1667, 0.2346], ["N", 0.8333, 0.5, 0.2346], ["N", 0.0, 0.8333, 0.2346], ["N", 1.0, 0.3333, 0.2346], ["H", 0.3333, 1.0, 0.2563], ["H", 0.1667, 0.1667, 0.2563], ["H", 0.3333, 0.5, 0.2563], ["H", 0.5, 0.8333, 0.2563], ["H", 0.6667, 0.6667, 0.2563], ["H", 0.6667, 0.1667, 0.2563], ["H", 0.8333, 0.5, 0.2563], ["H", 0.0, 0.8333, 0.2563], ["H", 1.0, 0.3333, 0.2563], ["O", 0.5153, 0.2515, 0.8597], ["O", 0.6958, 0.3256, 0.9619], ["Nb", 0.1143, 0.4843, 0.6574], ["O", 0.518, 0.2099, 0.9165], ["Tb", 0.5544, 0.0627, 0.7176], ["O", 0.6652, 0.9623, 0.7385], ["O", 0.5316, 0.5128, 0.9592], ["O", 0.7115, 0.0816, 0.6821], ["O", 0.1542, 0.6495, 0.6843], ["O", 0.765, 0.1652, 0.8394], ["O", 0.6885, 0.7531, 0.8821], ["Nb", 0.884, 0.3238, 0.7576], ["O", 0.7728, 0.9295, 0.7951], ["O", 0.9866, 0.0524, 0.965], ["Tb", 0.0244, 0.658, 0.8705], ["O", 0.9097, 0.3789, 0.6789], ["O", 0.8674, 0.6861, 0.6354], ["O", 0.5742, 0.2218, 0.6821], ["O", 0.9801, 0.9725, 0.6392], ["Nb", 0.2081, 0.0153, 0.7583], ["O", 0.2866, 0.2451, 0.6839], ["O", 0.7636, 0.8619, 0.6904], ["Nb", 0.64, 0.3616, 0.8831], ["O", 0.3634, 0.1627, 0.6352], ["O", 0.0025, 0.2767, 0.7351], ["O", 0.988, 0.1225, 0.6846], ["Nb", 0.0059, 0.8265, 0.6567], ["O", 0.5415, 0.37, 0.7553], ["O", 0.5788, 0.4722, 0.9024], ["Nb", 0.1226, 0.4099, 0.9328], ["O", 0.6859, 0.3338, 0.6333], ["Nb", 0.2183, 0.5008, 0.8686], ["Tb", 0.3543, 0.8319, 0.9336], ["Nb", 0.7464, 0.2595, 0.6618], ["O", 0.6384, 0.3407, 0.8052], ["O", 0.9967, 0.2292, 0.9224], ["Nb", 0.5197, 0.2144, 0.7797], ["O", 0.8497, 0.8204, 0.8357], ["Tb", 0.7059, 0.6644, 0.9298], ["O", 0.0588, 0.4675, 0.8963], ["Nb", 0.8397, 0.0192, 0.941], ["O", 0.3163, 0.6585, 0.9583], ["Nb", 0.8324, 0.5236, 0.8126], ["O", 0.1561, 0.8116, 0.9619], ["O", 0.9685, 0.5298, 0.7324], ["Nb", 0.0563, 0.6919, 0.7134], ["O", 0.5831, 0.8827, 0.8362], ["O", 0.9909, 0.4969, 0.6323], ["O", 0.2991, 0.3794, 0.7336], ["O", 0.8258, 0.167, 0.6356], ["Nb", 0.3086, 0.8354, 0.6619], ["Nb", 0.5349, 0.7556, 0.8661], ["O", 0.4432, 0.9544, 0.6356], ["O", 0.844, 0.1877, 0.7839], ["Nb", 0.6975, 0.0454, 0.8102], ["O", 0.2729, 0.4433, 0.9082], ["O", 0.1449, 0.1015, 0.7352], ["O", 0.1975, 0.3576, 0.9625], ["O", 0.1838, 0.8917, 0.6808], ["O", 0.9522, 0.0734, 0.8686], ["O", 0.8648, 0.6775, 0.9623], ["Nb", 0.4877, 0.4636, 0.7307], ["O", 0.6978, 0.879, 0.6357], ["O", 0.0522, 0.8699, 0.875], ["O", 0.446, 0.7836, 0.8957], ["O", 0.4198, 0.873, 0.6924], ["O", 0.5594, 0.6575, 0.738], ["Nb", 0.8132, 0.0071, 0.6629], ["O", 0.5107, 0.0193, 0.9583], ["O", 0.1485, 0.7318, 0.9122], ["O", 0.4805, 0.4458, 0.6379], ["O", 0.9927, 0.6749, 0.8236], ["Nb", 0.008, 0.6591, 0.9401], ["O", 0.064, 0.9373, 0.7884], ["O", 0.0162, 0.4995, 0.9569], ["O", 0.8744, 0.898, 0.9164], ["Nb", 0.9041, 0.8959, 0.8745], ["O", 0.1447, 0.8301, 0.7418], ["Nb", 0.6564, 0.1858, 0.9354], ["O", 0.5472, 0.4512, 0.6956], ["O", 0.0941, 0.35, 0.8499], ["O", 0.7986, 0.1499, 0.9634], ["O", 0.1678, 0.4125, 0.6899], ["O", 0.7229, 0.0621, 0.9142], ["Tb", 0.898, 0.2366, 0.8786], ["O", 0.333, 0.1426, 0.7894], ["O", 0.8774, 0.622, 0.9102], ["O", 0.7688, 0.309, 0.9027], ["Nb", 0.8726, 0.8334, 0.7963], ["O", 0.7008, 0.2514, 0.7463], ["O", 0.9189, 0.4558, 0.7876], ["Tb", 0.3933, 0.3343, 0.9323], ["O", 0.9272, 0.7205, 0.6921], ["O", 0.2086, 0.6483, 0.8549], ["Nb", 0.4448, 0.2997, 0.6635], ["O", 0.8519, 0.8397, 0.7511], ["O", 0.5584, 0.0638, 0.791], ["Nb", 0.714, 0.8343, 0.7297], ["O", 0.3309, 0.177, 0.9619], ["O", 0.1513, 0.3699, 0.6346], ["O", 0.3968, 0.0747, 0.7441], ["O", 0.698, 0.8491, 0.9595], ["O", 0.4138, 0.5714, 0.8557], ["O", 0.7986, 0.4774, 0.8543], ["Nb", 0.1259, 0.2521, 0.71], ["O", 0.1448, 0.822, 0.6322], ["O", 0.7716, 0.6326, 0.7916], ["O", 0.2849, 0.6607, 0.6391]]}, "definitions": "The barrier for holes is the channel's valence edge less the insulator's, and that for electrons is the insulator's conduction edge less the channel's. By our own rule, the glass's valence edge passes over one filled level for every 20 anions, which in oxides usually puts it 0.2 to 0.7 eV under the highest, and with nitrogen can put it further. Its conduction edge passes over up to as many empty levels that are spread over fewer than ten atoms.", "run_times": ["r²SCAN and HSE06 on the channel's crystal in our DFT code (4 atoms): 11 s on 16 vCPUs (Intel Xeon).", "melt, quench and vibrations of the glass with PET-MAD, 6 runs (99 atoms): 1,845 to 5,361 s each on 4 vCPUs (AMD EPYC).", "r²SCAN relaxation of the glass in our DFT code, 6 runs (99 atoms): 273 to 1,030 s each on 16 vCPUs (AMD EPYC, Intel Xeon).", "levels of the glass in our DFT code, once with HSE06 and twice with dielectric-dependent PBE0, 6 runs (99 atoms): 275 to 1,331 s each on 16 vCPUs (AMD EPYC, Intel Xeon).", "melt and quench of the insulator on the channel with PET-MAD, 10 runs (276 atoms): 1,128 to 3,268 s each on 16 vCPUs (AMD EPYC, Intel Xeon).", "r²SCAN relaxation of the stack in our DFT code, 10 runs (366 atoms): 390 to 1,088 s each on 16 vCPUs (AMD EPYC, Intel Xeon)."]}